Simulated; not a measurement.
{"formula": "BaTiIrO6", "space_group": "P312", "property": "magnetic ground state among collinear orders", "method": {"name": "r²SCAN", "program": "dft", "known_error": "On insulators without a U in our tests, it told rightly whether a magnet has a net moment or is an antiferromagnet in 124 of 135, missed measured ordered moments by 0.4 μB on average, and gave an order to 9 of 22 that really have none. Its competing phases and elements may have used one too. Put on one zero, their energies agreed within 0.13 meV per atom in nine of ten, but about one magnetic run in fifty ended in another state."}, "notes": ["The moments are spins alone, and a site's is that within a sphere whose radius is about 0.4 of its atom's shortest bond. That holds only a third to three quarters of a 4d or 5d ion's spin.", "The values with spin–orbit coupling rest on a further run, with no atom moved and the spins started along c. All the others leave it out.", "With spin–orbit coupling a gap in r²SCAN is usually too narrow, so it needn't be nearer the real one than the gap without.", "The magnetic orders were compared without spin–orbit coupling, which is strong on Ir, and can change which is lowest."], "caution": "Some of these results are doubtful; see the notes after them.", "values": {"magnetic_order": "antiferromagnetic", "net_moment_μB_per_formula_unit": 0.0, "site_moments_μB": {"Ir": [1.15, -1.15], "O": [0.17, -0.17]}, "with_spin_orbit": {"sizes_of_spin_moments_μB": {"Ir": 1.07, "O": 0.16}}, "without_it_on_the_same_k_points": {"sizes_of_spin_moments_μB": {"Ir": 1.15, "O": 0.17}}, "list_of_orders": [{"order": "the ground state's order (spins opposed in 2/3 of the Ir–Ir pairs at 5.19 Å and none at 5.76 Å)", "energy_meV_per_magnetic_atom": -28}, {"order": "spins opposed in 2/3 of the Ir–Ir pairs at 5.19 Å and all at 5.76 Å", "energy_meV_per_magnetic_atom": -28}, {"order": "spins opposed in none of the Ir–Ir pairs at 5.19 Å and all at 5.76 Å", "energy_meV_per_magnetic_atom": -6.3}, {"order": "parallel spins", "energy_meV_per_magnetic_atom": 0}]}, "structure": {"cell": {"a": 5.192, "c": 5.76}, "sites": [["Ba", "1a", 0, 0, 0], ["Ti", "1d", "1/3", "2/3", 0.5], ["Ir", "1f", "2/3", "1/3", 0.5], ["O", "6l", 0.3868, 0.0052, 0.6881]], "relaxed_in": "r²SCAN", "starting_structure": "a calculated one from the Alexandria database"}, "ground_state": {"method": "r²SCAN", "program": "dft", "energy_above_hull_meV_per_atom": 35}, "notes_on_the_results": {"notes": ["By their coarse meshes of k-points, the list's energies can be several meV off.", "The magnetic order is undecided, since the states that were compared may fill their orbitals differently. The values are for the one that ends lowest. Spins are opposed in 2/3 of the Ir–Ir pairs at 5.19 Å and in none at 5.76 Å. The spins form alternating (100) layers, 4.5 Å apart.", "This is the lowest state found from five collinear starts. The list's distances and energies, per Ir, are from rougher runs with fewer k-points, on the structure relaxed from parallel spins. With the two compared states relaxed and with the full k-points, this state lies 28 meV per Ir below parallel spins. The list leaves out the state without moments, which lies at +567.", "This order drops a symmetry axis through the Ir ions, whose partly filled d level can then take a filling of its orbitals that parallel spins may have missed. So its difference from parallel spins may not be a coupling of the spins, and the order is in doubt.", "Without a U, the gap in r²SCAN of a compound with moments on an open d shell can be several times too narrow."]}}